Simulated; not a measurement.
{"molecule": "NbO(NH2)3", "what": "How triamidooxoniobium ionises, takes up an electron and breaks into ions, in the gas", "formula": "H6N3NbO", "ligands": {"NH2": "amido"}, "about": "Each species is calculated as one molecule in vacuum, in its lowest form found. Molecules are chosen to fill series, and some have never been made.", "series": ["The ions of MO(NH2)3, in the gas", "The ions of Nb(O)X3, in the gas", "The ions of NbO(NH2)ₙ, in the gas", "Ions by the loss of O from MO(NH2)3, in the gas", "Ions by the loss of O from Nb(O)X3, in the gas", "Ions by the loss of O from NbO(NH2)ₙ, in the gas", "Ions by the loss of NH2 from MO(NH2)3, in the gas", "Ions by the loss of X from Nb(O)X3, in the gas", "Ions by the loss of NH2 from NbO(NH2)ₙ, in the gas"], "method": {"program": "PySCF 2.15.1, with density fitting. Our own code converges most of its orbitals, by direct minimisation, moves the atoms, and does some of its sums in a faster order.", "structures": "Relaxed in ωB97X-D3(BJ) and def2-TZVP (def2-SVP on C and H past 12 atoms), with core potentials beyond Kr, and with diffuse s and p functions for an anion. Differences of its forces gave the harmonic vibrations. Hirshfeld's charges and spins rest on spherical, spin-restricted Hartree–Fock atoms in their ground configurations, with fractional fillings.", "search": "A neutral's shapes, conformers and spins were searched with the learned potential OrbMol-v2, and then with DFT. Each ion was relaxed in its likely spins, first in def2-SVP, from the neutral's structure, from forms that the potential proposed and, with up to 8 atoms, from stretched and bent ones. It's the lowest form that any start reached, even if its bonds changed. Other isomers weren't searched for, and may lie lower.", "energies": "Differences of single points on those structures, with all electrons and scalar relativity (X2C), in x2c-TZVPPall with diffuse s, p and d functions (on H, x2c-TZVPall with a diffuse s). Each electronic state is the lowest found in ωB97X-D3(BJ), and the other methods start from it. Open shells are unrestricted, and so is a singlet where that was found to lower it. The main method is ωB97M-V, whose VV10 term is added after convergence, and B2GP-PLYP is a double hybrid. Each species has the spin that is lowest in ωB97M-V, unless all three other functionals put another lower. PBE0, and r²SCAN more so, tend to spread a hole or an extra electron too widely, which makes such ions too stable. An anion counts only if it holds its electron, in ωB97M-V and at its own structure, since the energy of one that doesn't depends on the basis.", "CCSD(T)": "On BHandHLYP's determinant of the same state, in x2c-QZVPPall with diffuse s to f functions (on H, x2c-TZVPPall with diffuse s and p). The empty orbitals are cut to the natural ones with fillings over about 10⁻⁴, and MP2 adds the rest. The valence is correlated, with the outer core of groups 1 to 12 and the filled d shell of groups 13 and 14. It isn't extrapolated to a complete basis.", "shared_terms": "Every method's value includes the same spin–orbit shift, from two-component X2C with Boettger's screening, in a split-valence basis, with 30% exact and 70% non-collinear Slater exchange, whose spin part is scaled where a transition metal's spin would otherwise change. In tests that scaling itself lowered a state by up to 0.14 eV (2% of an ionisation energy), and which states had it isn't recorded. The shift can also miss much of a degenerate level's lowering, which matters most in small radicals of heavy metals. Adiabatic values and thresholds are for 0 K, with the same unscaled zero-point energies. Vertical ones have none. An affinity is positive where the anion lies below the neutral.", "neutrals_whose_search_was_refined_in_PBE0-D3(BJ)_in_dft": ["NbO(NH2)3", "NbO(NH2)2", "NH2"]}, "checks_against_measurements": ["On 24 measured vertical ionisation energies of transition metals' compounds (d⁰ and d¹⁰ halides and oxides, metallocenes and two carbonyls), ωB97M-V is off by a mean of 0.22 eV (2.3%), which passes the limit of 5% that was set beforehand, as do its trends. It had no case like this one, so this counts as unchecked.", "On 23 measured adiabatic ionisation energies of transition metals' compounds (small oxides, carbonyls, Cp compounds and three monofluorides), ωB97M-V is off by a mean of 0.22 eV (2.9%), which passes the limit of 5% that was set beforehand, as do its trends. It had no case like this one, so this counts as unchecked.", "On 36 measured adiabatic electron affinities of transition metals' compounds (mostly oxides and carbonyls, with only two halides), ωB97M-V is off by a mean of 0.20 eV (9.8%), which passes the limit of 12% that was set beforehand, as do its trends. It had no case like this one, so this counts as unchecked.", "On 14 measured vertical detachment energies (two thirds of them of metal halides' closed-shell anions), ωB97M-V is off by a mean of 0.13 eV (2.7%), but that is too few to judge. It gave no value for 1 more. Its mean signed error is -2.0%, and its largest is 0.22 eV. Its differences between related molecules are 17% off, and 5 of the 5 that are clearly not zero have the right sign. The other methods' mean errors are PBE0-D3(BJ) 11.1% on 14, r²SCAN-D4 15.0% on 14, B2GP-PLYP-D3(BJ) 5.4% on 14, CCSD(T) 1.2% on 14.", "On 16 measured thresholds of dissociative ionisation (of halomethanes, three hydrides and three carbonyls), ωB97M-V is off by a mean of 0.25 eV (2.1%), which passes the limit of 3% that was set beforehand, as do its trends. It had no case like this one, so this counts as unchecked.", "Vertical affinities and the other thresholds have no check of their own."], "check_of_the_search": "120 of these molecules, of up to 25 atoms, were drawn at random and calculated again from other starts, with twice the search. Of 63 main-group ones, 59 kept their ionisation energies and adiabatic affinity within 0.05 eV (about 0.5% of an ionisation energy), and in 1 a value changed by over 0.2 eV or only one search found the ion. Of 57 with a transition metal, 54 kept their ionisation energies and adiabatic affinity within 0.05 eV (about 0.5% of an ionisation energy), and in none a value changed by over 0.2 eV or only one search found the ion.", "check_in_a_second_code": "Psi4 1.11 repeated ωB97M-V's single points for 56 small molecules drawn at random, from its own first guess and with no search for the electronic state. Of 99 adiabatic ionisation energies and affinities, 88 agree within 0.02 eV (about 0.2% of an ionisation energy, or 1% of an affinity), and 9 differ by over 0.1 eV. In 8 of those Psi4's total energies are the higher, as they would be if it stopped in a higher state. The median difference is 0.3 meV. ", "doubts": ["Some of these results are doubtful; see the notes after them."], "ionisation": {"vertical_ionisation_energy": {"eV": {"ωB97M-V": 8.99, "PBE0-D3(BJ)": 8.62, "r²SCAN-D4": 8.39, "B2GP-PLYP-D3(BJ)": 8.82, "CCSD(T)": 8.87}, "agreement": "They agree on its sign, and span 0.60 eV (7% of ωB97M-V's).", "of_which_eV": {"spin–orbit": 0.0}}, "adiabatic_ionisation_energy": {"eV": {"ωB97M-V": 8.79, "PBE0-D3(BJ)": 8.6, "r²SCAN-D4": 8.46, "B2GP-PLYP-D3(BJ)": 8.69, "CCSD(T)": 8.76}, "agreement": "They agree on its sign, and span 0.33 eV (4% of ωB97M-V's).", "of_which_eV": {"zero-point": 0.03, "spin–orbit": 0.0}}, "the_ion's_relaxation_from_the_neutral's_structure_in_ωB97M-V_eV": -0.23, "the_orbital_that_is_emptied_in_ωB97M-V": {"percent_on": {"N 2p": 100}, "rms_radius_Å": 2.1, "without_that_electron_it_is_a": "doublet"}}, "attachment": {"adiabatic_electron_affinity": {"eV": {"ωB97M-V": 0.12, "PBE0-D3(BJ)": 0.01, "r²SCAN-D4": -0.04, "B2GP-PLYP-D3(BJ)": -0.04, "CCSD(T)": 0.08}, "agreement": "They leave its sign open, as one is within 0.05 eV of zero, and span 0.16 eV (133% of ωB97M-V's).", "of_which_eV": {"zero-point": 0.05, "spin–orbit": 0.0}}, "anion's_vertical_detachment_energy": {"eV": {"ωB97M-V": 1.07, "PBE0-D3(BJ)": 1.0, "r²SCAN-D4": 0.86, "B2GP-PLYP-D3(BJ)": 0.85, "CCSD(T)": 0.98}, "agreement": "They agree on its sign, and span 0.22 eV (21% of ωB97M-V's).", "of_which_eV": {"spin–orbit": 0.0}}, "the_extra_electron's_orbital_in_the_relaxed_anion_in_ωB97M-V": {"percent_on": {"Nb 4d": 75, "H 1s": 7, "Nb 5s": 6, "beyond the free atoms' filled and partly filled shells": 4}, "rms_radius_Å": 1.6, "without_that_electron_it_is_a": "singlet"}, "notes": ["At the neutral's structure, NbO(NH2)3⁻ isn't bound in these calculations, so no vertical affinity is given.", "With its dipole of 3.4 D in ωB97M-V, the neutral may hold an electron very weakly at its own structure, farther out than these bases reach."]}, "breaking": {"a_threshold_is": "The least energy that an electron has to bring, for two parts at rest in their lowest forms. An ion can appear later than that, since no barrier or rate of breaking is calculated, and attachment happens only at the molecule's resonances, which aren't calculated either. A negative threshold means that the step gives out energy. To break a bond into neutrals or an ion pair, an electron usually has to excite the molecule first, which can take several eV more than the energy given. Only the breaks that are listed were calculated, and another, such as one within a ligand or the loss of H2 or HX, may need less.", "breaks": [{"parts": [{"species": "Nb(NH2)3", "name": "triamidoniobium", "spins": {"Nb(NH2)3": "triplet", "Nb(NH2)3⁺": "doublet", "Nb(NH2)3⁻": "quartet"}, "in_ωB97M-V_eV": {"adiabatic ionisation energy": 5.79, "adiabatic electron affinity": 0.14}}, {"species": "O", "name": "oxygen atom", "spins": {"O": "triplet", "O⁺": "quartet", "O⁻": "doublet"}, "in_ωB97M-V_eV": {"adiabatic ionisation energy": 13.79, "adiabatic electron affinity": 1.47}}], "thresholds": [{"bond dissociation energy at 0 K": "NbO(NH2)3 → Nb(NH2)3 + O", "eV": {"ωB97M-V": 7.82, "PBE0-D3(BJ)": 7.72, "r²SCAN-D4": 8.04, "B2GP-PLYP-D3(BJ)": 8.14, "CCSD(T)": 8.08}, "agreement": "They agree on its sign, and span 0.42 eV (5% of ωB97M-V's).", "of_which_eV": {"zero-point": -0.11, "spin–orbit": 0.0}}, {"dissociative ionisation": "e⁻ + NbO(NH2)3 → Nb(NH2)3⁺ + O + 2 e⁻", "eV": {"ωB97M-V": 13.6, "PBE0-D3(BJ)": 13.45, "r²SCAN-D4": 13.67, "B2GP-PLYP-D3(BJ)": 13.82, "CCSD(T)": 13.82}, "agreement": "They agree on its sign, and span 0.37 eV (3% of ωB97M-V's).", "of_which_eV": {"zero-point": -0.06, "spin–orbit": 0.0}, "dissociation_energy_of_NbO(NH2)3⁺_into_these_in_ωB97M-V_eV": 4.82}, {"dissociative ionisation": "e⁻ + NbO(NH2)3 → Nb(NH2)3 + O⁺ + 2 e⁻", "eV": {"ωB97M-V": 21.61, "PBE0-D3(BJ)": 21.55, "r²SCAN-D4": 21.73, "B2GP-PLYP-D3(BJ)": 21.78, "CCSD(T)": 21.58}, "agreement": "They agree on its sign, and span 0.23 eV (1% of ωB97M-V's).", "of_which_eV": {"zero-point": -0.11, "spin–orbit": 0.0}, "dissociation_energy_of_NbO(NH2)3⁺_into_these_in_ωB97M-V_eV": 12.82}, {"dissociative attachment": "e⁻ + NbO(NH2)3 → Nb(NH2)3⁻ + O", "eV": {"ωB97M-V": 7.68, "PBE0-D3(BJ)": 7.55, "r²SCAN-D4": 7.91, "B2GP-PLYP-D3(BJ)": 8.0, "CCSD(T)": 7.85}, "agreement": "They agree on its sign, and span 0.45 eV (6% of ωB97M-V's).", "of_which_eV": {"zero-point": -0.18, "spin–orbit": 0.0}, "dissociation_energy_of_NbO(NH2)3⁻_into_these_in_ωB97M-V_eV": 7.8}, {"dissociative attachment": "e⁻ + NbO(NH2)3 → Nb(NH2)3 + O⁻", "eV": {"ωB97M-V": 6.35, "PBE0-D3(BJ)": 6.35, "r²SCAN-D4": 6.55, "B2GP-PLYP-D3(BJ)": 6.76, "CCSD(T)": 6.68}, "agreement": "They agree on its sign, and span 0.41 eV (6% of ωB97M-V's).", "of_which_eV": {"zero-point": -0.11, "spin–orbit": 0.0}, "dissociation_energy_of_NbO(NH2)3⁻_into_these_in_ωB97M-V_eV": 6.47}, {"ion pair": "e⁻ + NbO(NH2)3 → Nb(NH2)3⁺ + O⁻ + e⁻", "eV": {"ωB97M-V": 12.13, "PBE0-D3(BJ)": 12.08, "r²SCAN-D4": 12.18, "B2GP-PLYP-D3(BJ)": 12.44, "CCSD(T)": 12.43}, "agreement": "They agree on its sign, and span 0.36 eV (3% of ωB97M-V's).", "of_which_eV": {"zero-point": -0.06, "spin–orbit": 0.0}}]}, {"parts": [{"species": "NbO(NH2)2", "name": "diamidooxoniobium", "spins": {"NbO(NH2)2": "doublet", "NbO(NH2)2⁺": "singlet", "NbO(NH2)2⁻": "singlet"}, "in_ωB97M-V_eV": {"adiabatic ionisation energy": 7.04, "adiabatic electron affinity": 0.63}}, {"species": "NH2", "name": "amino radical", "spins": {"NH2": "doublet", "NH2⁺": "triplet", "NH2⁻": "singlet"}, "in_ωB97M-V_eV": {"adiabatic ionisation energy": 11.11, "adiabatic electron affinity": 0.67}}], "thresholds": [{"bond dissociation energy at 0 K": "NbO(NH2)3 → NbO(NH2)2 + NH2", "eV": {"ωB97M-V": 4.0, "PBE0-D3(BJ)": 3.93, "r²SCAN-D4": 3.89, "B2GP-PLYP-D3(BJ)": 4.05, "CCSD(T)": 4.02}, "agreement": "They agree on its sign, and span 0.16 eV (4% of ωB97M-V's).", "of_which_eV": {"zero-point": -0.15, "spin–orbit": 0.0}}, {"dissociative ionisation": "e⁻ + NbO(NH2)3 → NbO(NH2)2⁺ + NH2 + 2 e⁻", "eV": {"ωB97M-V": 11.04, "PBE0-D3(BJ)": 10.92, "r²SCAN-D4": 10.84, "B2GP-PLYP-D3(BJ)": 10.95, "CCSD(T)": 11.03}, "agreement": "They agree on its sign, and span 0.20 eV (2% of ωB97M-V's).", "of_which_eV": {"zero-point": -0.1, "spin–orbit": 0.0}, "dissociation_energy_of_NbO(NH2)3⁺_into_these_in_ωB97M-V_eV": 2.26}, {"dissociative ionisation": "e⁻ + NbO(NH2)3 → NbO(NH2)2 + NH2⁺ + 2 e⁻", "eV": {"ωB97M-V": 15.11, "PBE0-D3(BJ)": 15.03, "r²SCAN-D4": 14.98, "B2GP-PLYP-D3(BJ)": 15.13, "CCSD(T)": 15.15}, "agreement": "They agree on its sign, and span 0.17 eV (1% of ωB97M-V's).", "of_which_eV": {"zero-point": -0.21, "spin–orbit": 0.0}, "dissociation_energy_of_NbO(NH2)3⁺_into_these_in_ωB97M-V_eV": 6.32}, {"dissociative attachment": "e⁻ + NbO(NH2)3 → NbO(NH2)2⁻ + NH2", "eV": {"ωB97M-V": 3.37, "PBE0-D3(BJ)": 3.44, "r²SCAN-D4": 3.44, "B2GP-PLYP-D3(BJ)": 3.41, "CCSD(T)": 3.27}, "agreement": "They agree on its sign, and span 0.17 eV (5% of ωB97M-V's).", "of_which_eV": {"zero-point": -0.2, "spin–orbit": 0.0}, "dissociation_energy_of_NbO(NH2)3⁻_into_these_in_ωB97M-V_eV": 3.49}, {"dissociative attachment": "e⁻ + NbO(NH2)3 → NbO(NH2)2 + NH2⁻", "eV": {"ωB97M-V": 3.33, "PBE0-D3(BJ)": 3.39, "r²SCAN-D4": 3.36, "B2GP-PLYP-D3(BJ)": 3.4, "CCSD(T)": 3.3}, "agreement": "They agree on its sign, and span 0.10 eV (3% of ωB97M-V's).", "of_which_eV": {"zero-point": -0.16, "spin–orbit": 0.0}, "dissociation_energy_of_NbO(NH2)3⁻_into_these_in_ωB97M-V_eV": 3.45}, {"ion pair": "e⁻ + NbO(NH2)3 → NbO(NH2)2⁺ + NH2⁻ + e⁻", "eV": {"ωB97M-V": 10.37, "PBE0-D3(BJ)": 10.38, "r²SCAN-D4": 10.31, "B2GP-PLYP-D3(BJ)": 10.3, "CCSD(T)": 10.31}, "agreement": "They agree on its sign, and span 0.08 eV (1% of ωB97M-V's).", "of_which_eV": {"zero-point": -0.11, "spin–orbit": 0.0}}]}], "notes": ["In ωB97M-V the lowest dissociative ionisation here is e⁻ + NbO(NH2)3 → NbO(NH2)2⁺ + NH2 + 2 e⁻, at 11.04 eV. It's the lowest in the other methods too.", "In ωB97M-V the lowest dissociative attachment here is e⁻ + NbO(NH2)3 → NbO(NH2)2 + NH2⁻, at 3.33 eV. Another is lower in CCSD(T)."]}, "structures": [{"species": "NbO(NH2)3", "spin": "singlet", "in_ωB97X-D3(BJ)": {"parts": [{"part": "Nb", "count": 1, "Hirshfeld_charge_e": 0.9}, {"part": "O", "count": 1, "distances_Å": {"Nb–O": 1.691}, "Hirshfeld_charge_e": -0.41}, {"part": "NH2", "count": 3, "distances_Å": {"Nb–N": 1.989}, "Hirshfeld_charge_e": -0.16}], "angles_degrees": {"N–Nb–N": [110, 111], "N–Nb–O": [108, 109]}, "zero_point_energy_eV": 2.124, "atoms_Å": "Nb 0.000 0.000 0.000; O 0.724 0.800 -1.302; N -0.470 1.347 1.386; H -0.295 2.336 1.289; H -0.903 1.163 2.279; N 1.301 -1.319 0.725; H 1.148 -1.951 1.497; H 2.230 -1.453 0.353; N -1.635 -0.924 -0.656; H -2.281 -1.468 -0.102; H -1.943 -0.904 -1.617"}}, {"species": "NbO(NH2)3⁺", "spin": "doublet", "⟨S²⟩_in_ωB97M-V": 0.76, "starts_relaxed": {"by the learned potential": 32, "by DFT": 2}, "in_ωB97X-D3(BJ)": {"parts": [{"part": "Nb", "count": 1, "Hirshfeld_charge_e": 1.0, "Hirshfeld_spin": -0.05}, {"part": "O", "count": 1, "distances_Å": {"Nb–O": 1.671}, "Hirshfeld_charge_e": -0.34, "Hirshfeld_spin": 0.0}, {"part": "NH2", "count": 2, "distances_Å": {"Nb–N": 1.95}, "Hirshfeld_charge_e": -0.01, "Hirshfeld_spin": 0.07}, {"part": "NH2", "count": 1, "distances_Å": {"Nb–N": 2.195}, "Hirshfeld_charge_e": 0.35, "Hirshfeld_spin": 0.89}], "angles_degrees": {"N–Nb–N": [104, 106, 119], "N–Nb–O": [103, 111]}, "zero_point_energy_eV": 2.15, "atoms_Å": "Nb 0.000 0.000 0.000; O 0.758 0.534 -1.390; N -0.217 1.443 1.292; H -0.802 1.428 2.122; H 0.152 2.381 1.165; N 1.462 -1.383 0.877; H 1.389 -1.899 1.756; H 2.352 -1.610 0.426; N -1.534 -1.132 -0.416; H -2.265 -1.420 0.227; H -1.787 -1.422 -1.356"}}, {"species": "NbO(NH2)3⁻", "spin": "doublet", "⟨S²⟩_in_ωB97M-V": 0.75, "starts_relaxed": {"by the learned potential": 32, "by DFT": 3}, "in_ωB97X-D3(BJ)": {"parts": [{"part": "Nb", "count": 1, "Hirshfeld_charge_e": 0.59, "Hirshfeld_spin": 0.84}, {"part": "O", "count": 1, "distances_Å": {"Nb–O": 1.746}, "Hirshfeld_charge_e": -0.57, "Hirshfeld_spin": 0.01}, {"part": "NH2", "count": 1, "distances_Å": {"Nb–N": 2.063}, "Hirshfeld_charge_e": -0.31, "Hirshfeld_spin": 0.02}, {"part": "NH2", "count": 2, "distances_Å": {"Nb–N": 2.08}, "Hirshfeld_charge_e": -0.36, "Hirshfeld_spin": 0.07}], "angles_degrees": {"N–Nb–N": [86, 114], "N–Nb–O": [112, 114]}, "zero_point_energy_eV": 2.07, "atoms_Å": "Nb 0.000 0.000 0.000; O -1.743 0.036 -0.102; N 0.698 -1.758 0.822; H 1.658 -2.025 0.991; H 0.090 -2.504 1.128; N 0.840 1.713 0.828; H 1.252 2.446 0.258; H 0.539 2.126 1.700; N 0.969 0.556 -1.754; H 0.756 0.173 -2.665; H 1.365 1.482 -1.886"}}], "notes_on_the_results": {"doubts": ["CCSD(T) is unsure, since its triples move it by 0.67 eV for e⁻ + NbO(NH2)3 → Nb(NH2)3 + O⁺ + 2 e⁻ (and over 0.6 eV for 2 more thresholds).", "NbO(NH2)3 keeps 1 imaginary mode, of up to 79i cm⁻¹, which pushing the atoms that way didn't remove.", "The doublet of Nb(NH2)3⁻ lies too close to its quartet to be sure of its spin.", "In the reference determinant of B2GP-PLYP-D3(BJ), NbO(NH2)3⁺ at the neutral's structure is a mixture of spins (⟨S²⟩ is 0.95, against 0.75 for a pure doublet), which makes B2GP-PLYP-D3(BJ) less sure."]}, "run_times": ["ωB97X-D3(BJ) relaxations of a neutral species, with its vibrations, and its single points in four functionals and with spin–orbit coupling, and its ions at that structure, its Hartree–Fock orbitals and its dipole in small fields, in PySCF (11 atoms): 682 s on 8 vCPUs (AMD EPYC).", "CCSD(T) in a quadruple-zeta basis, in PySCF, 16 runs (8 to 11 atoms): 92 to 1,748 s each on 16 vCPUs (AMD EPYC, Intel Xeon).", "search over the ions' shapes, conformers and spins, with the learned potential OrbMol-v2, 4 runs (3 to 11 atoms): 16 to 74 s each on 4 vCPUs (AMD EPYC).", "ωB97X-D3(BJ) relaxations of a cation, with its vibrations, and its single points in four functionals and with spin–orbit coupling, in PySCF (11 atoms): 485 s on 8 vCPUs (AMD EPYC).", "ωB97X-D3(BJ) relaxations of an anion, with its vibrations, and its single points in four functionals and with spin–orbit coupling, in PySCF (11 atoms): 1,049 s on 8 vCPUs (AMD EPYC).", "search over shapes, conformers and spins, with the learned potential OrbMol-v2 (10 atoms): 84 s on 4 vCPUs (AMD EPYC).", "ωB97X-D3(BJ) relaxations of a neutral species, with its vibrations, and its single points in four functionals and with spin–orbit coupling, and its ions at that structure, its Hartree–Fock orbitals and its dipole in small fields, in PySCF, 4 runs (1 to 10 atoms): 36 to 2,079 s each on 4 vCPUs (AMD EPYC).", "ωB97X-D3(BJ) relaxations of a cation, with its vibrations, and its single points in four functionals and with spin–orbit coupling, in PySCF, 4 runs (1 to 10 atoms): 7 to 1,362 s each on 4 vCPUs (AMD EPYC).", "ωB97X-D3(BJ) relaxations of an anion, with its vibrations, and its single points in four functionals and with spin–orbit coupling, in PySCF, 4 runs (1 to 10 atoms): 10 to 1,553 s each on 4 vCPUs (AMD EPYC).", "CCSD(T) in a quadruple-zeta basis, in PySCF, 6 runs (1 to 3 atoms): 5 to 10 s each on 4 vCPUs (AMD EPYC)."]}